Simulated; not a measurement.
{"defect": "a vacancy of O", "passivant": "N", "place": "5.6 Å into the amorphous SiO₂ from interface 1, Si(001) under SiO₂", "stack": "SiO₂ on Si(001) (model 3)", "series": ["the passivants of one O vacancy (at O153, a vacancy of O) in a stack of SiO₂ on Si(001) (model 3), by the passivant", "N at the O vacancy of amorphous SiO₂ in a stack of SiO₂ on Si(001) (model 3), by its depth at interface 1, Si(001) under SiO₂"], "model": "The clean cell has 208 atoms and is 10.9 × 10.9 Å in the plane. It repeats 18 Å of Si and 12 Å of amorphous SiO₂, with no vacuum. In the plane the Si has r²SCAN's lattice constant (a = 5.444 Å). The film is one small, fully bonded network of about 2.2 g/cm³, which stands in for the glass. The channel's atoms with one, two and three bonds to O number 2, 5 and 2 at interface 1, and 2, 5 and 0 at interface 2. The cell is one of 48 networks that were annealed by switching bonds under a model of springs, with six H atoms on chosen sorts of site. The learned potential PET-MAD relaxed the lowest, and r²SCAN chose among eight for a low energy, a clean gap, a small field in the channel and a usual density. The cell was aged until 47 anneals and pushes with PET-MAD proposed nothing that r²SCAN put 0.01 eV lower. r²SCAN then relaxed its atoms and its period. A real interface has many local structures, and this is only one. The disorder of so small a cell leaves a built-in field of about 0.5 V/nm in the film, in HSE06, which shifts its levels with depth.", "method": "Plane-wave PAW DFT in our DFT code, with waves that fade out about a cutoff of 510 eV and end at 561, the one k-point (¼, ¼, ¼) and 0.01 eV of Gaussian smearing. The meta-GGA r²SCAN and the screened hybrid HSE06 each relaxed all the atoms, at a fixed lattice. The learned potential PET-MAD, which knows no charge, relaxed 48 starts of the bare defect and 44 with the passivant, and proposed their forms. Rough neutral single points, and then the relaxed states' orbitals, suggested which charges could be stable with the Fermi level between about -1.6 and 2.7 eV on HSE06's scale below. No charge past ±4 was tried, nor past ±2 in a cell that differs from the clean one only by an O atom or an added H. r²SCAN relaxed the likeliest forms, and any that were built by rule, with the charge +2, +1 or 0 when bare and +1, 0 or −1 with the passivant. In each charge that the bare defect or the passivated one held, it also relaxed any new form among the lowest two that another learned potential found from those forms and 32 or more distortions. For the bare and the passivated defect that search had two rounds, whose starts and forms are counted together, repeats included. The second had more and other distortions, and handed up to twice as many forms to r²SCAN. In the end, in the model of the images, one Gaussian and its dipole were replaced, unless that gave a lower energy, by three Gaussian charges of either sign, at the defect's centre and 4 Å above and below it, which add up to its own and are fitted to the far atoms' potential. The forms were then ranked again. HSE06 relaxed the lowest of them, and further starts. Each charge's lowest state was then solved again with a free spin and a search for lower electronic states. A charge counts only if it stays at the defect, and its periodic images are removed by this study's own solution of Komsa and Pasquarello's model for layered dielectrics. The single points are only of the charges that HSE06 holds. So small a cell can't show a shallow level. A layer's band edges are calculated apart, in the same functional on a k-mesh, and lined up by the potential at its inner atoms. They are the bulk material's, and lack a thin layer's confinement, though a monolayer's are those of the lone sheet. A crystal's have r²SCAN's shift from spin–orbit coupling, which nothing else has, and a glass's lie in the tails of its bands. No energy has vibrations or temperature.", "known_errors": "Against 10 measured activation energies of H₂'s reaction with dangling bonds and of the H's loss, with zero-point terms, HSE06 was 0.35 eV off on average (16% of their size). That missed our marks, but beat predicting no change between like cases. The others' mean misses were: HISS 0.36 eV (17%), r²SCAN 0.39 eV (18%). At the Si and Ge of a channel, its barriers counted from H₂ in the gas were on average 0.33 eV too low (21%), and its energies to free an H atom 0.48 eV too high (18%). Some of the measured barriers count from H₂ dissolved in the oxide, which could move that first error by 0.1 eV (6%) either way. Those are all in Si, SiGe, SiC or SiO₂, and no other material's, passivant's or step's energy was checked. r²SCAN's anharmonic X–H stretches were on average 2.6% from 12 measured ones, some of them on free surfaces. That failed our check, as it did no better between like cases than predicting no change. Against 10 measured levels of dangling bonds at Si and SiC under SiO₂, HSE06 was 0.58 eV off on average (28% of the gap). That failed our check, as it did no better between like cases than predicting no change. On Si its +1/0 levels were on average 0.31 eV too low (28%), and its 0/−1 levels 0.13 eV too high (12%). Against 46 measured levels of main-group defects in bulk crystals, placed in the middle of such stacks' channels, HSE06 gave a value for 43, and was 0.13 eV off on average (7% of the gap). That missed our marks, but beat predicting no change between like cases. Against 24 measured levels of transition metals placed likewise, HSE06 was 0.18 eV off on average (13% of the gap). That passed our check. Against 9 measured levels in insulators, which are less surely assigned, HSE06 gave a value for 7, and was 0.54 eV off on average (8% of the insulator's calculated gap), mostly too low. That missed our marks, but beat predicting no change between like cases. Against 36 measured valence offsets at insulators, HSE06 was 0.73 eV off on average (36% of their size), mostly too low. That missed our marks, but beat predicting no change between like cases. HSE06's isotropic hyperfine couplings were a median of 22% from 9 measured ones. That missed our marks, but beat predicting no change between like cases. This stack's HSE06 barrier for holes from Si into amorphous SiO₂, as a mean over its interfaces, is 0.69 eV (15%) under the median of 4 laboratories' measurements. This stack's HSE06 barrier for electrons from the valence edge of Si into amorphous SiO₂, as a mean over its interfaces, is 0.55 eV (13%) under the median of 2 laboratories' measurements. A 4×4 k-mesh moved r²SCAN's formation energies of seven defects by up to 0.03 eV (about 1%) in a stack on Si that is 12 Å wide, and a Si vacancy's by 0.18 eV (about 5%) in one of 11 Å. The search for forms had one round unless the method says two, and it can miss a lower one, above all in a glass. After one round, a harder search put some charge over 0.1 eV lower in r²SCAN in 18 of 70 random defects, by 0.55 eV on average (19% of those formation energies) and up to 1.3. After two, a third round did so in 8 of 50 others, by 0.47 eV on average (23% of those formation energies) and up to 1.0. A state with fewer than two unpaired electrons had our DFT code's light search for lower electronic states, and its standard one lowered none of 180 such states. In 139 defects, VASP's r²SCAN levels on the same structures differed by 0.02 eV on average (0.8% of the first layer's HSE06 gap). In 73 cases drawn at random, a wider search from another seed found a passivated form over 0.1 eV lower in r²SCAN for 21, by up to 3.44 eV (74% of its binding energy). In 69 cases, VASP's r²SCAN binding energy on the same structures differed by 0.03 eV on average (0.5%).", "notes": ["At a level outside the gap of Si, one of the two charges would in time give its carrier to those bands. It stays at the defect here, since this thin cell's gap is wider or its own atoms hold it.", "Bare: In HSE06 these atoms have left their sites in the clean stack, by up to 1.8 Å: in charge +2, Si118, Si137, O152 and O188; in charge +1, Si137. The energies and levels of such a charge include that rearrangement.", "Bare: The defect may have further levels in its own layer's wider gap, since a charge whose orbital lies in the bands of Si can't be kept on it here.", "With the passivant: The defect may have further levels in its own layer's wider gap, since a charge whose orbital lies in the bands of Si can't be kept on it here.", "Bare: In a separate study of the same states, a cell of twice the area moved HSE06's level +1/0 by +0.34 eV (31% of the gap). So the levels aren't converged to better than that.", "Bare: In HSE06's charge +2 the atoms that have moved or rebonded reach nearly or right across the cell, so that form may need its own periodic images."], "conventions": "Edges, levels and orbitals count from each functional's own valence edge of Si, where that layer comes nearest to the bare defect. A built-in field makes that edge vary with depth, which moves any energy that changes the charge. A binding energy is what it takes to remove the passivant, and a reaction energy is negative where passivation gives energy off. An energy at an edge or at mid-gap has the Fermi level there in Si, and each defect in its lowest held charge. Atoms keep their numbers in the clean stack, added ones follow those, and z runs across the layers. Each near atom is at its periodic image nearest the defect, so a bond may cross the cell's edge. An IAO charge is an atom's charge in our DFT code's intrinsic atomic orbitals.", "band_edges_eV": {"HSE06": {"Si": {"valence": 0.0, "conduction": 1.13}, "amorphous SiO₂": {"valence": -3.77, "conduction": 3.7}}, "HISS": {"Si": {"valence": 0.0, "conduction": 1.41}, "amorphous SiO₂": {"valence": -4.27, "conduction": 4.27}}, "TASK": {"Si": {"valence": 0.0, "conduction": 1.0}, "amorphous SiO₂": {"valence": -3.57, "conduction": 4.92}}, "r²SCAN": {"Si": {"valence": 0.0, "conduction": 0.76}, "amorphous SiO₂": {"valence": -3.19, "conduction": 3.18}}, "G₀W₀ from HSE06, in the bulk crystal, on HSE06's scale, with no like correction to the defect's levels": {"known_error": "G₀W₀'s edges aren't shown to be better than the hybrids'. It has no vertex terms or vibrations, its gap of Si is 1.41 eV, or 26% over the 1.12 measured at room temperature, and a start from r²SCAN made seven crystals' gaps 6 to 15% narrower.", "Si": {"valence": -0.55, "conduction": 0.86}}}, "binding_energy_eV": {"against a free N atom": {"with both in charge 0": {"HSE06": 5.53, "HISS": 5.78}, "at the valence edge": {"HSE06": 5.73, "HISS": 5.78, "r²SCAN": 6.04}, "at mid-gap": {"HSE06": 6.29, "HISS": 6.36, "r²SCAN": 6.42}, "at the conduction edge": {"HSE06": 6.85, "HISS": 7.07, "r²SCAN": 6.8}}}, "reaction_energy_at_mid-gap_eV": {"exchanging atoms with N₂ molecules": {"HSE06": -1.38, "HISS": -1.68, "r²SCAN": -1.64}, "from NH₃, giving off 3/2 H₂": {"HSE06": -0.27, "HISS": -0.45, "r²SCAN": -0.65}}, "effect on the gap of Si": {"bare, it is neutral across the gap; with the passivant, it has the charge −1 across the gap, as a fixed charge or an ionised acceptor": ["HSE06", "TASK", "r²SCAN"], "bare, it is neutral across the gap; with the passivant, it has a deep level in the gap": ["HISS"]}, "lowest_held_charges_as_the_Fermi_level_rises_through_that_gap": {"bare": {"HSE06": ["0"], "HISS": ["0"], "TASK": ["0"], "r²SCAN": ["0"]}, "passivated": {"HSE06": ["−1"], "HISS": ["0", "−1"], "TASK": ["−1"], "r²SCAN": ["−1"]}}, "charge_transition_levels_eV": {"bare": {"+2/+1, which are never the lowest together in HSE06": {"HSE06": 0.71, "HISS": 0.88, "TASK": 0.64, "r²SCAN": 0.38}, "+2/0": {"HSE06": -0.51, "HISS": -0.24, "TASK": -1.06, "r²SCAN": -0.81}}, "passivated": {"0/−1": {"HSE06": -0.2, "HISS": 0.12, "TASK": -0.66}}}, "agreement_of_the_functionals": {"spread_of_the_binding_energy_at_mid-gap": "0.13 eV, or 2% of HSE06's binding energy", "all_give_the_reaction_with_the_elements_one_sign": true}, "bare_at_mid-gap_in_HSE06": [{"charge": "0", "net_spin_moment_mu_B": 0, "atoms": [{"atom": "Si118", "bonds_angstrom": {"O176": 1.613, "O194": 1.646, "O159": 1.652, "Si137": 2.53}, "bond_angles_degrees": [105.8, 106.2, 107.1, 107.7, 107.7, 121.6], "iao_charge": 1.4, "iao_charge_in_the_clean_stack": 1.86}, {"atom": "Si137", "bonds_angstrom": {"O198": 1.631, "O193": 1.637, "O201": 1.648, "Si118": 2.53}, "bond_angles_degrees": [101.7, 102.1, 109.6, 109.7, 112.6, 121.0], "iao_charge": 1.4, "iao_charge_in_the_clean_stack": 1.85}], "distances_across_the_defect_angstrom": {"Si118–Si137": 2.53}, "new_bonds_angstrom": {"Si118–Si137": 2.53}, "largest_move_of_a_host_atom_angstrom": {"within 5 Å": 0.42, "beyond": 0.41}, "localised_orbitals": [{"eV": -3.12, "spin": "both", "filling": 1.0, "share_on_the_near_atoms": 0.41, "largest_shares": {"Si118": 0.11, "Si137": 0.1, "O193": 0.05, "O176": 0.03}}], "included_correction_for_periodic_images_eV": 0.0}], "passivated_in_HSE06": [{"charge": "0", "net_spin_moment_mu_B": 1, "atoms": [{"atom": "N209", "bonds_angstrom": {"Si137": 1.699, "Si118": 1.701}, "bond_angles_degrees": [166.0], "iao_charge": -0.8}], "new_bonds_angstrom": {"Si118–N209": 1.7, "Si137–N209": 1.7}, "largest_move_of_a_host_atom_angstrom": {"within 5 Å": 0.17, "beyond": 0.17}, "hirshfeld_spins": {"N209": 0.78}, "hyperfine_couplings_MHz": [{"atom": "N209", "isotope": "N-14", "isotropic": 27.4, "principal_values": [-13.6, -12.4, 108.3]}, {"atom": "Si137", "isotope": "Si-29", "isotropic": 41.0, "principal_values": [38.5, 41.9, 42.6]}, {"atom": "Si118", "isotope": "Si-29", "isotropic": 37.2, "principal_values": [34.2, 38.2, 39.1]}, {"atom": "O194", "isotope": "O-17", "isotropic": -21.9, "principal_values": [-30.8, -17.6, -17.3]}], "localised_orbitals": [{"eV": -3.12, "spin": "up", "filling": 1.0, "share_on_the_near_atoms": 0.47, "largest_shares": {"N209": 0.32}}, {"eV": -2.68, "spin": "down", "filling": 1.0, "share_on_the_near_atoms": 0.48, "largest_shares": {"N209": 0.35}}, {"eV": 0.26, "spin": "down", "filling": 0.0, "share_on_the_near_atoms": 0.98, "largest_shares": {"N209": 0.76}}], "included_correction_for_periodic_images_eV": 0.0}, {"charge": "−1", "net_spin_moment_mu_B": 0, "atoms": [{"atom": "N209", "bonds_angstrom": {"Si118": 1.613, "Si137": 1.613}, "bond_angles_degrees": [151.9], "iao_charge": -1.24}], "new_bonds_angstrom": {"Si118–N209": 1.61, "Si137–N209": 1.61}, "largest_move_of_a_host_atom_angstrom": {"within 5 Å": 0.31, "beyond": 0.24}, "localised_orbitals": [{"eV": -0.54, "spin": "both", "filling": 1.0, "share_on_the_near_atoms": 0.96, "largest_shares": {"N209": 0.73}}, {"eV": -0.49, "spin": "both", "filling": 1.0, "share_on_the_near_atoms": 0.97, "largest_shares": {"N209": 0.73}}], "included_correction_for_periodic_images_eV": 0.16, "near_atoms_angstrom": {"N209": [-0.01, 0.22, -0.06], "Si137": [-0.72, -0.69, -1.19], "Si118": [0.82, 0.38, 1.32], "O193": [-0.82, -2.31, -0.82], "O194": [0.98, -1.03, 2.2], "O198": [-2.27, -0.24, -1.52], "O176": [2.35, 0.92, 1.16], "O201": [-0.1, -0.57, -2.74], "O159": [0.24, 1.52, 2.4], "Si132": [-1.55, -3.35, 0.15], "O179": [1.52, 2.83, -1.87], "O180": [-2.44, -2.56, 1.25], "Si140": [-0.84, 2.68, 2.57], "O143": [-2.31, 1.97, 2.38], "Si117": [-3.22, 0.78, -2.28], "Si121": [3.79, 1.24, 0.6], "O206": [-2.86, 2.32, -1.89]}}], "charges_tried_and_not_held_with_the_passivant": {"HSE06": {"+1": "a hole lay in the stack's own filled states, wholly or in part"}, "r²SCAN": {"+1": "a hole lay in the stack's own filled states, wholly or in part", "0": "a hole lay in the stack's own filled states, wholly or in part"}}, "run_times": ["r²SCAN relaxation in our DFT code, 13 runs (207 to 208 atoms): 37 to 231 s each on 16 vCPUs (AMD EPYC, Intel Xeon).", "search of the defect's forms with the learned potential PET-MAD, 4 runs (207 to 208 atoms): 157 to 352 s each on 16 vCPUs (AMD EPYC, Intel Xeon).", "r²SCAN single point with a search for lower states in our DFT code, 4 runs (207 to 208 atoms): 62 to 118 s each on 16 vCPUs (AMD EPYC).", "r²SCAN rough single points on the proposed forms in our DFT code, 4 runs (207 to 208 atoms): 26 to 73 s each on 16 vCPUs (AMD EPYC, AMD EPYC 9755, Intel Xeon 6975P-C).", "relaxations with a learned potential, and not DFT, 8 runs (207 to 208 atoms): 4 to 11 s each on one shared H100.", "r²SCAN single point with a search for lower states in our DFT code, 2 runs (207 to 208 atoms): 10 s each on one H100.", "HSE06 relaxation in our DFT code, 3 runs (207 to 208 atoms): 15 to 26 s each on one H200.", "HSE06 single point with a search for lower states in our DFT code, 2 runs (207 to 208 atoms): 27 to 31 s each on one H200.", "HSE06 relaxation in our DFT code, 4 runs (207 to 208 atoms): 14 to 91 s each on one H100.", "HSE06 single point with a search for lower states in our DFT code, 4 runs (207 to 208 atoms): 27 to 42 s each on one H100.", "r²SCAN relaxation in our DFT code, 9 runs (208 atoms): 10 to 29 s each on one H100.", "HISS single point with a search for lower states in our DFT code, 2 runs (207 to 208 atoms): 41 to 43 s each on one H100.", "HISS single point with a search for lower states in our DFT code, 3 runs (207 to 208 atoms): 49 to 53 s each on one H200.", "TASK single point with a search for lower states in our DFT code, 3 runs (207 to 208 atoms): 10 to 33 s each on one H100.", "TASK single point with a search for lower states in our DFT code, 3 runs (207 to 208 atoms): 72 to 164 s each on 16 vCPUs (AMD EPYC).", "HISS single point with a search for lower states in our DFT code (208 atoms): 2,079 s on 16 vCPUs (AMD EPYC 9755)."]}